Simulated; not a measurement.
{"formula": "Sr2ZrNbO6", "space_group": "P4/mmm", "property": "relaxed structure and formation energy", "method": {"name": "r²SCAN", "program": "dft", "known_error": "On oxides and halides in our tests, it missed measured formation enthalpies by 0.07 eV per atom and volumes by 1% on average. Its competing phases and elements may have used any of our builds. Put on one zero, their energies agreed within 0.13 meV per atom in nine of ten, but about one magnetic run in fifty ended in another state."}, "notes": ["A learned potential took the relaxation's first steps, and DFT finished it. No distortion of lower symmetry was looked for, except any that an order of spins or orbitals brings, so the crystal may be unstable against one.", "The hull is built from a list of measured and predicted phases of these elements, in the same method. Most of those were relaxed by a learned potential and then loosely by DFT, which in a few left the potential's cell as it was.", "In our tests the cohesive energies of 22 transition metals missed by 0.4 eV per atom on average, and a compound carries its elements' errors in proportion.", "The states at the Fermi level are averaged over about 0.1 eV.", "A label such as O1 counts that element's sites, in the structure's order.", "Without a U, r²SCAN can turn an insulating oxide or halide with moments into a metal.", "r²SCAN can give a metal moments that are too large, or that the real one lacks, and can choose the wrong order."], "structure": {"cell": {"a": 4.092, "c": 8.201}, "sites": [["Sr", "2g", 0, 0, 0.2533], ["Zr", "1c", 0.5, 0.5, 0], ["Nb", "1d", 0.5, 0.5, 0.5], ["O", "2e", 0, 0.5, 0.5], ["O", "2f", 0, 0.5, 0], ["O", "2h", 0.5, 0.5, 0.2546]], "relaxed_in": "r²SCAN", "before_relaxation": {"source": "a calculated one from the Alexandria database", "space_group": "P4/mmm", "cell": {"a": 4.148, "c": 8.282}, "sites": [["Sr", "2g", 0, 0, 0.2548], ["Zr", "1c", 0.5, 0.5, 0], ["Nb", "1d", 0.5, 0.5, 0.5], ["O", "2e", 0, 0.5, 0.5], ["O", "2f", 0, 0.5, 0], ["O", "2h", 0.5, 0.5, 0.2552]]}}, "values": {"formation_energy_eV_per_atom": -3.297, "energy_above_hull_meV_per_atom": 47, "cohesive_energy_eV_per_atom": 6.57, "band_gap_eV": 0.0, "states_at_fermi_level_per_eV_per_atom": 0.13, "unenhanced_sommerfeld_coefficient_mJ_per_K2_per_mol_of_atoms": 0.32, "density_g_per_cm3": 5.5, "volume_Å3_per_atom": 13.74, "magnetic_order": "antiferromagnetic", "kind_of_order_is_decided_in_this_method": true, "net_moment_μB_per_formula_unit": 0.0, "dimensions_of_bonding": 3, "is_polar": false, "nearest_neighbours_Å": {"Nb–O": 2.01, "Zr–O": 2.05, "Sr–O": 2.88}, "neighbours": {"Sr": "12 O (4 at 2.88, 4 at 2.89 and 4 at 2.92 Å) [SrO₁₂ cuboctahedron]", "Zr": "6 O (4 at 2.05 and 2 at 2.09 Å) [ZrO₆ octahedron]", "Nb": "6 O (2 at 2.01 and 4 at 2.05 Å) [NbO₆ octahedron]", "O1": "2 Nb at 2.05 Å (180° apart) and 4 Sr at 2.88 Å", "O2": "2 Zr at 2.05 Å (180° apart) and 4 Sr at 2.92 Å", "O3": "1 Nb at 2.01 Å, 1 Zr at 2.09 Å (Nb–O–Zr 180°) and 4 Sr at 2.89 Å"}, "shortest_distances_of_other_pairs_Å": {"Sr–Nb": 3.53, "Sr–Zr": 3.56}, "lowest_mixture_of_other_formulas": [{"formula": "SrNbO3", "space_group": "Pnma", "share_of_atoms": 0.5, "formation_energy_eV_per_atom": -3.095, "structure_is_from": "the Materials Project"}, {"formula": "SrZrO3", "space_group": "Pnma", "share_of_atoms": 0.5, "formation_energy_eV_per_atom": -3.592, "structure_is_from": "the Materials Project"}], "energy_above_that_mixture_meV_per_atom": 47}, "notes_on_the_results": {"notes": ["Through its 12 O, Sr shares faces with 6 Sr, 4 Zr and 4 Nb, and corners with 12 Sr. Through its 6 O, Zr shares faces with 8 Sr, and corners with 4 Zr (Zr–O–Zr 180°) and 2 Nb. Through its 6 O, Nb shares faces with 8 Sr, and corners with 2 Zr and 4 Nb (Nb–O–Nb 180°).", "The formation energy is relative to fcc Sr (ferromagnetic in r²SCAN, unlike the real metal; the moments lower that metal by about 8 meV per Sr atom), ω-Zr (lower in r²SCAN than its usual form), bcc Nb and O₂ molecules.", "Another structure of this formula, one from the Materials Project in space group Fm-3m, lies 2 meV per atom above the crystal, which counts as a tie, and has nearly the same volume."]}, "run_times": {"relaxation_and_ground_state": ["The learned potential PET-MAD, first guess at the structure, which DFT may not use (10 atoms): 14 s on 4 vCPUs (AMD EPYC).", "r²SCAN single point, 12 runs: from 5 s (10 atoms, 192 k-points, light settings) to 21 s (20 atoms, 100 k-points, spin-polarised, light settings) on 4 vCPUs (Intel Xeon), summing to 2.1 min.", "r²SCAN single point, 4 runs (20 atoms, spin-polarised): from 7 s (96 k-points, light settings) to 14 s (324 k-points) on 16 vCPUs (AMD EPYC), summing to 42 s.", "r²SCAN relaxation, 5 runs (spin-polarised): from 8 s (10 atoms, 294 k-points, 2 steps) to 22 s (20 atoms, 243 k-points, 5 steps) on 16 vCPUs, summing to 75 s.", "r²SCAN single point with band energies (20 atoms, 324 k-points, bands at 103 k-points, spin-polarised): 37 s on 16 vCPUs (Intel Xeon).", "Together these used 51 vCPU-minutes."]}}